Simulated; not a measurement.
{"formula": "TiNb2Pt", "space_group": "Ama2", "property": "optical response and colour of a metal", "method": {"name": "r²SCAN", "program": "our DFT code", "known_error": "In our tests on 21 metals, its reflectance near 633 nm missed the measured one by 4 percentage points in the median, but by 19 to 28 in copper, TiN and AuAl₂, and in an earlier test by 38 in VN."}, "notes": ["The spectrum is that of independent particles, without local fields or spin–orbit coupling. The free electrons' damping isn't calculated, but taken as 0.1 eV. The transitions between bands are smeared by 0.1 eV, and their lifetimes, which would smooth peaks and dips, are left out.", "A reflectance is a flat surface's at normal incidence, and the colour is that of its mirror reflection in daylight. They and ε are means over polarisations. The film is free-standing and has that mean ε, and the sunlight is AM1.5G. The sphere is far smaller than the wavelength, and a value for a range is a mean over photon energy.", "The lowest plasmon is taken as the first energy at which ε₁ rises through zero with an ε₂ under 2, or under 5 if that zero is sharp. The strongest peak of energy loss can lie far higher. Over 8 eV ε₁ often grazes zero, so the plasmon can be many eV wide, and another zero could have counted. Its energy hasn't been tested against measurement."], "structure": {"cell": {"a": 5.137, "b": 7.245, "c": 7.22}, "sites": [["Ti", "4b", 0.25, 0.1242, 0], ["Nb", "4a", 0, 0, 0.3723], ["Nb", "4b", 0.25, 0.375, 0.2499], ["Pt", "4b", 0.25, 0.2538, 0.6242]], "relaxed_in": "r²SCAN", "starting_structure": "a guess, made by putting other elements into another crystal's structure, and relaxing or resizing it with learned potentials"}, "values": {"unscreened_plasma_energy_of_free_electrons_eV": 3.29, "least_unscreened_plasma_energy_over_polarisations_eV": 3.19, "polarisation_of_plasmon_and_onset": "none, as they are those of the mean ε", "lowest_plasmon_eV": 13.65, "interband_onset_eV": null, "reflectance_percent": {"450 nm": 63, "550 nm": 67, "633 nm": 67, "650 nm": 67}, "permittivity_at_633_nm": {"ε1": -7.8, "ε2": 37}, "interband_ε2": {"0.5 eV": 95, "0.75 eV": 67, "1 eV": 58, "1.25 eV": 58, "1.5 eV": 50, "2 eV": 36, "3 eV": 15, "5 eV": 13}, "plasmonic_quality_−ε1/ε2_at_633_nm": 0.21, "colour_CIELAB": {"L*": 86, "a*": -1, "b*": 3, "C*": 3}, "sunlight_absorbed_by_an_opaque_piece_percent": 33, "daylight_through_a_10_nm_film_percent": 13, "width_of_hyperbolic_range_eV": 0.0, "absorption_of_a_small_sphere_in_water_um2_per_um3": {"400 to 700 nm": 11, "700 to 1350 nm": 2.7}, "mean_interband_ε2_from_800_to_2500_nm": 62}, "ground_state": {"method": "r²SCAN", "program": "our DFT code", "energy_above_hull_meV_per_atom": 0, "magnetic_order": "none"}, "notes_on_the_results": {"notes": ["The free electrons' plasma energy is 3.29 eV (3.2 along a, 3.3 along b and 3.4 along c). The mean ε₁ first rises through zero at 0.33 eV, but with an ε₂ of 150 that is too damped to count as a plasmon. The lowest zero that is sharp, or has little loss, is the plasmon at 13.65 eV.", "Up to 8 eV, the mean ε₂ of the transitions between bands has a local peak of 14 at 4.8 eV. It is already over 1 at 0.3 eV, the lowest energy that is looked at, so no onset is given. A clear window, in which it stays under 1 just above the plasmon, is looked for only where the plasmon lies under 5 eV.", "At 633 nm, depending on the polarisation, it reflects 69% along a, 66% along b and 66% along c, a contrast of 3 points.", "The absorption of a small sphere of it in water has no strong, clear peak between 0.5 and 5 eV, but rises to 41 μm² per μm³ by 5 eV. The sphere's plasmon needs ε₁ near −3.5 and a small ε₂.", "From 0.3 eV, the lowest energy that is looked at, to 0.67 eV, ε₁ is negative for one polarisation and positive for another, and that is the widest of several such stretches. But to count as hyperbolic it has to be larger in size than ε₂ in both, and no such range is 0.05 eV wide. Within that stretch it comes nearest at 0.58 eV, where ε is −12 + 85i along a, 3.6 + 87i along b and 12 + 88i along c.", "The remaining notes are on the crystal's structure and ground state.", "An estimate puts this formula's other structure higher. It rests on a stored DFT result in VASP's r²SCAN+D4, shifted by a fit to the scale of our DFT code's r²SCAN. Only the shift depends on a structure that a learned potential relaxed."]}, "run_times": {"this_property": ["Our DFT code, r²SCAN single point with independent-particle optics (8 atoms, 420 k-points, 210-point k-mesh for the optics, 138 bands, k·p interpolation between the k-points): 98 s on 4 vCPUs (AMD EPYC)."]}}